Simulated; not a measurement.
{"material": "amorphous Sn₄₂Ga₂₉In₁₅Zn₁₄ oxide", "nominal_atomic_percent": {"Ga": 10.98, "In": 5.68, "O": 62.12, "Sn": 15.91, "Zn": 5.3}, "how_its_cells_were_made": "The learned potential PET-MAD-S 1.6 cooled 6 melts of about 100 atoms (starting temperature 3300 to 3700 K) at 73 to 81 K/ps, with its pressure corrected to DFT's, to 45% of their starting temperature, and then to 300 K in a few ps. VASP, in r²SCAN+rVV10 without spin, then relaxed each glass's atoms and volume at 0 K. Springs kept the hot anions from pairing. So fast a quench leaves more disorder than a real glass has, and the composition may really crystallise or unmix.", "cell": "Number 1 of 6. One cell's values scatter about the glass's.", "atoms_in_the_cell": {"Ga": 11, "In": 5, "O": 61, "Sn": 16, "Zn": 5}, "structure": {"method": "A learned potential's quench, last relaxed in r²SCAN+rVV10 by our DFT code.", "cubic_cell_side_angstrom": 10.586, "positions_angstrom": {"Ga": [[10.16, 7.86, 8.96], [4.1, 2.28, 6.4], [7.48, 9.72, 3.29], [2.34, 5.55, 9.66], [0.43, 5.15, 7.39], [6.13, 9.5, 8.98], [0.15, 3.84, 1.94], [5.56, 6.04, 3.58], [3.95, 1.15, 9.17], [6.68, 4.53, 1.34], [8.95, 6.8, 2.89]], "In": [[4.96, 8.82, 1.49], [4.96, 6.75, 9.51], [6.63, 1.48, 0.69], [6.92, 1.24, 6.37], [7.52, 5.68, 6.66]], "O": [[2.18, 5.35, 0.98], [3.43, 10.04, 2.75], [1.65, 4.05, 3.34], [1.41, 4.23, 8.72], [5.43, 1.83, 7.83], [3.06, 6.75, 8.37], [8.66, 6.84, 9.2], [4.52, 10.1, 9.73], [0.67, 0.42, 2.7], [1.47, 2.74, 1.17], [7.11, 3.49, 10.28], [2.87, 1.68, 7.72], [5.46, 2.12, 5.02], [3.74, 2.12, 2.49], [1.1, 9.18, 5.68], [10.26, 5.51, 2.58], [3.17, 0.95, 5.31], [6.62, 5.25, 8.51], [3.45, 7.77, 0.42], [4.15, 4.87, 9.8], [4.25, 4.77, 4.03], [0.3, 7.05, 7.34], [5.71, 6.4, 5.55], [9.57, 2.91, 3.12], [9.04, 9.72, 4.5], [4.92, 7.7, 3.22], [5.06, 5.26, 1.68], [7.8, 3.82, 5.82], [9.72, 9.36, 7.71], [0.16, 1.42, 5.6], [4.35, 3.99, 7.07], [10.19, 8.0, 1.87], [1.98, 7.11, 3.23], [6.08, 9.88, 4.59], [3.85, 8.59, 5.81], [7.3, 0.19, 9.78], [0.91, 7.0, 10.0], [7.62, 8.05, 2.47], [8.61, 0.23, 2.22], [5.95, 0.07, 2.16], [1.54, 9.49, 0.84], [5.56, 7.96, 8.01], [2.08, 9.53, 8.05], [0.24, 4.36, 5.77], [9.29, 4.58, 7.86], [2.23, 6.19, 5.77], [4.85, 2.29, 10.33], [10.05, 3.86, 0.07], [9.88, 6.91, 4.61], [0.32, 1.39, 8.18], [7.97, 5.74, 0.87], [7.35, 5.36, 3.39], [7.95, 1.49, 4.56], [9.37, 9.15, 10.16], [6.21, 8.19, 10.51], [7.88, 7.67, 6.2], [6.72, 2.91, 2.26], [6.63, 9.99, 7.21], [10.02, 1.07, 10.58], [2.36, 1.05, 10.22], [8.42, 1.76, 7.66]], "Sn": [[4.66, 0.72, 3.82], [0.9, 5.64, 4.3], [1.51, 7.35, 1.31], [9.73, 8.46, 5.88], [9.78, 0.99, 3.91], [10.16, 9.96, 1.23], [0.81, 2.47, 9.82], [2.28, 7.89, 6.91], [3.37, 4.2, 2.3], [8.56, 4.89, 9.7], [7.73, 3.4, 3.91], [9.14, 0.35, 8.86], [1.58, 0.46, 6.69], [5.89, 8.42, 6.09], [2.33, 0.87, 1.65], [5.42, 3.64, 8.85]], "Zn": [[3.99, 5.39, 5.88], [2.7, 9.22, 9.82], [9.63, 2.88, 6.58], [3.22, 8.33, 4.0], [8.02, 7.72, 0.37]]}}, "density": {"method": "The volume that VASP's r²SCAN+rVV10 gave after the learned potential's quench.", "known_error": "It was 4% from the measured density (root mean square) in 45 oxide glasses and dense films.", "g_per_cm3": 6.36}, "thermal_conductivity": {"method": "Calculated by the harmonic theory of Allen and Feldman, in r²SCAN+rVV10 without spin, by our plane-wave PAW DFT code. That relaxed the cell's atoms again at its volume, to 0.003 eV/Å, and found its force constants by perturbation theory, at 500 eV and Γ. They were interpolated to 4×4×4 wavevectors, with the long-ranged forces of the Born charges. A mode's diffusivity sums its couplings to the others by the heat flux, and we gave that sum's delta function a Gaussian's standard deviation of 1.1 meV, which is four spacings of the lower half of the modes. The modes have Bose–Einstein statistics, and the structure is frozen at every temperature. Anharmonicity, the long free paths of sound waves, any electrons' heat and a film's interfaces are left out.", "known_error": "It usually reads low, and it failed its check on films. For about 55 bulk oxide glasses at room temperature, it gave a median 0.8 of the measured value, and 0.65 to 1.1 for eight in ten. About a quarter of those were measured as diffusivities, which we multiplied by our own heat capacities. For 19 oxide and nitride films the median was 0.8 too, but that range was 0.5 to 1.6, and it predicted the changes between one laboratory's films no better than assuming none. In–Zn and In–Ga–Zn oxides read 0.45 to 0.75, and no oxide of Hf or Zr could be checked. Other temperatures are nearly unchecked, and the cold values can be much lower still, as Si₃N₄'s was at 100 K.", "at_300_k_w_per_m_k": 0.884, "along_x_y_and_z_at_300_k_w_per_m_k": [0.831, 0.906, 0.913], "by_temperature_w_per_m_k": {"100 K": 0.48, "150 K": 0.641, "200 K": 0.752, "250 K": 0.829, "300 K": 0.884, "400 K": 0.951, "500 K": 0.987, "600 K": 1.01}}, "dielectric_response": {"method": "Perturbation theory in r²SCAN+rVV10 by our DFT code, on a shifted 2×2×2 mesh, with the ions' part from the harmonic modes at Γ. One soft mode can dominate that part in a cell.", "known_error": "These weren't themselves checked against measurements. In 356 oxide cells both constants were a median 2% above those of a method in VASP, whose static constant erred by about 25% against measured oxides. That one was 1.6 to 1.8 times too high for five of nine films with much La or Zr, and only 0.4 to 0.6 of the four highest measured constants, those of Nb₂O₅, SrTa₂O₆, LaLuO₃ and a bismuth borate.", "electronic_dielectric_constant": 4.21, "static_dielectric_constant": 14.7, "mean_born_charges_e": {"Ga": 3.04, "In": 3.35, "O": -2.09, "Sn": 4.11, "Zn": 2.25}}, "run_times": ["r²SCAN+rVV10 relaxation, perturbation theory with a field and Allen–Feldman sums in our DFT code (98 atoms): 624 s on 16 vCPUs (AMD EPYC)."]}